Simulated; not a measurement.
{"property": "core-level binding energies and their shifts (XPS)", "surface": "bare TiN(100)", "species": "MeCHO (acetaldehyde), adsorbed whole. Its O is bonded to 1 Ti of the surface; 1 of its C is bonded to 1 Ti of the surface.", "structure_from": "r²SCAN+rVV10 in our DFT code relaxed it, after a search with a learned potential. It's the lowest structure found in which the adsorbate stays whole, and its reactions, which may lead lower, weren't searched for. In that functional it lies at -1.44 eV from the clean slab and the free adsorbate.", "series": ["Core levels after adsorption of aldehydes and ketones on bare TiN(100), changing the groups on the carbonyl", "Core levels after adsorption of MeCHO on the metals, nitrides and oxides that meet in selective deposition, changing the surface"], "slab": "The slab was cut from the bulk crystal, with 4 atomic layers. The lowest 2 are held at the bulk's places. Here its cell has 52 Ti, 52 N, 2 C, O and 4 H in all, on 1.16 nm², which makes 0.86 of the added species per nm².", "definition": "A binding energy is the energy that takes one electron out of that atom's core shell, with the other electrons relaxed and the nuclei held, as in the main line of an X-ray photoelectron spectrum (XPS). It counts from the Fermi level. For a shift from a gas, the clean face's work function is added. A shift is this line less the other, so that a positive one is a higher binding energy. Its initial-state part is the change in the depth of the shell's Kohn–Sham level without a hole, and its final-state part is the rest, which is negative where the hole is better screened. Satellites, multiplets and vibrations are left out.", "method": "Plane-wave PAW DFT in VASP 6.6.1, in r²SCAN, RPBE and PBEsol, all on that one structure, with a cutoff of 450 eV, real-space projectors, Gaussian smearing of 0.15 eV, a Γ-centred 3×3 mesh, and the Coulomb kernel cut off across the vacuum. The PAW files are Ti_sv, N_GW, C, O and H. Each energy is the difference of two self-consistent total energies, with and without the hole (ΔSCF). The hole is spherical and has no spin, and the rest of the core is frozen. The runs have no spin. The electron goes to the Fermi level. Our own classical correction, for a charge and its mirror image with the calculated dipole, takes out the repulsion of the hole's periodic images. Charges are Bader's, from critic2, and count the hole's own. They're only a rough guide to a shift, since a hole makes its atom's basin swell, and the border between two atoms of one element moves easily. So a species' gain of Bader electrons overstates what the hole draws from the slab, most of all where its atom is bonded to the surface. A bond here is a distance within about 0.4 Å of the sum of two covalent radii.", "scale": "The calculation gives only differences, so each functional is made to match one measured line of each element, which no shift depends on: O 1s at 539.9 eV in H2O gas (as given by Ozaki et al., 2016); C 1s at 290.84 eV in CH4 gas (as given by Wang and Chong, 2025); Ti 2p3/2 at 453.8 eV from the Fermi level in titanium (as given by the X-Ray Data Booklet); N 1s at 405.52 eV in NH3 gas (as given by Jana and Herbert, 2023).", "known_errors": "Our lab check was on faces of metals, clean and with atoms or small molecules. r²SCAN missed 19 measured shifts of the substrate's own top atoms by 0.07 eV on average, or 20% of their mean size (RPBE by 0.06 eV and PBEsol by 0.06 eV), and by 0.1 at most, and had the right sign in 15 of the 15 of 0.2 eV or more. It missed 34 binding energies by 0.20 eV on average, or 0.05% (RPBE by 0.26 eV and PBEsol by 0.27 eV), and by 0.7 at most. In a change of those from one species or surface to another it missed by 0.29 eV, or 23% of the changes' mean size. That met our own marks. It had no case like this one, with such a species on this sort of substrate, so these values' errors may be larger. The scale of Ti is set in a metallic crystal, and carries over to other materials less well. On such scales r²SCAN's binding energies of gases were off from measurements by -0.1 to +0.1 eV for Sn, -1.2 to -0.3 eV for Ti, -1.1 to -0.3 eV for Cr, +0.3 to +0.4 eV for Fe and +0.2 to +0.9 eV for Co (at most 0.3%), and no other element was tested. A distance between such a line and another element's has that error too, and shifts between like compounds should be surer. On the molecules by which we chose the PAW files, r²SCAN's shifts differed on average from those of all-electron PySCF, whose whole core relaxes, by 0.03 eV for O (2%; 8 molecules; 0.05 eV in the final-state part alone), 0.05 eV for C (1%; 10 molecules; 0.03 eV in the final-state part alone), 0.09 eV for Ti (3%; 3 molecules; 0.10 eV in the final-state part alone) and 0.04 eV for N (1%; 8 molecules; 0.02 eV in the final-state part alone). In tests on Al, Cu or Ru, a line moved by 0.02 eV on average and 0.07 at most with the holes twice as far apart, at the same coverage (6 holes, in PBEsol); by 0.01 eV on average and 0.02 at most with a finer k-mesh (6 holes, in PBEsol); by 0.04 eV on average and 0.14 at most with a cutoff of 600 eV and exact projectors (6 holes, in r²SCAN). At the top of a tall species the holes' distance moved one by 0.11 eV. No thicker slab of a metal was tested. No shift of a surface species from a free molecule was checked against measurements, and such a one also has the error of the face's vacuum level. The lines are for this coverage, and include the field of the species in the other cells. In three PBEsol tests outside metals, a quarter of the coverage moved a line by 0.14 to 0.37 eV, or 14 to 27% of the species' change to the vacuum level. A line also depends on its structure: bonds 0.02 Å shorter moved one molecule's Hf 4f by 0.22 eV.", "substrate": {"about": "Its own lines are of a hole in a supercell of 128 atoms of the bulk crystal, at the slab's calculated lattice. The scales' crystals have lattices of their own, so even a pure metal's line can differ a little from the one that sets its scale.", "binding_energy_eV": {"Ti 2p3/2": {"r²SCAN": 454.73, "RPBE": 454.75, "PBEsol": 454.76}, "N 1s": {"r²SCAN": 397.22, "RPBE": 397.22, "PBEsol": 397.43}}, "clean_face's_work_function_eV": {"r²SCAN": 2.71, "RPBE": 2.63, "PBEsol": 2.91}, "work_function_with_the_species_in_r²SCAN_eV": 3.26}, "lines": [{"line": "O 1s", "atom": "O1", "which_is": "O in MeCHO, bonded to C, and to Ti of the surface", "atoms_like_it_with_itself": 1, "bond_lengths_ang": {"C": [1.43], "surface Ti": [1.83]}, "height_over_the_clean_face's_outermost_heavy_atom_ang": 1.9, "binding_energy_eV": {"r²SCAN": 530.51, "RPBE": 530.48, "PBEsol": 530.6}, "shifts": [{"from": "free MeCHO's O bonded to C", "eV": {"r²SCAN": -5.23, "RPBE": -5.33, "PBEsol": -5.05}, "initial-state_part_in_r²SCAN_eV": -1.34, "final-state_part_in_r²SCAN_eV": -3.89}], "in_r²SCAN": {"bader_charge_without_and_with_the_hole_e": [-1.09, -0.71], "species'_gain_of_bader_electrons_with_the_hole": 0.61, "correction_for_the_hole's_images_already_included_eV": -0.02}}, {"line": "C 1s", "atom": "C2", "which_is": "C in MeCHO, bonded to H, O and C, and to Ti of the surface", "atoms_like_it_with_itself": 1, "bond_lengths_ang": {"H": [1.1], "O": [1.43], "C": [1.51], "surface Ti": [2.24]}, "height_over_the_clean_face's_outermost_heavy_atom_ang": 2.1, "binding_energy_eV": {"r²SCAN": 284.55, "RPBE": 284.51, "PBEsol": 284.6}, "shifts": [{"from": "free MeCHO's C bonded to H, O and C", "eV": {"r²SCAN": -6.81, "RPBE": -6.73, "PBEsol": -6.52}, "initial-state_part_in_r²SCAN_eV": -2.96, "final-state_part_in_r²SCAN_eV": -3.85}], "in_r²SCAN": {"bader_charge_without_and_with_the_hole_e": [0.25, -0.59], "species'_gain_of_bader_electrons_with_the_hole": 0.6, "correction_for_the_hole's_images_already_included_eV": -0.04}}, {"line": "C 1s", "atom": "C3", "which_is": "C in MeCHO, bonded to 3 H and C", "atoms_like_it_with_itself": 1, "bond_lengths_ang": {"H": [1.09, 1.1, 1.1], "C": [1.51]}, "height_over_the_clean_face's_outermost_heavy_atom_ang": 2.9, "doubt": "With a hole in every cell the work function is under 2 eV, so the species probably draws too many electrons. In one such test, putting the holes twice as far apart cut those by 30%, and the line by 0.11 eV.", "binding_energy_eV": {"r²SCAN": 285.0, "RPBE": 284.97, "PBEsol": 284.88}, "shifts": [{"from": "free MeCHO's C bonded to 3 H and C", "eV": {"r²SCAN": -3.77, "RPBE": -3.82, "PBEsol": -3.69}, "initial-state_part_in_r²SCAN_eV": -1.39, "final-state_part_in_r²SCAN_eV": -2.38}], "in_r²SCAN": {"bader_charge_without_and_with_the_hole_e": [0.01, -1.11], "species'_gain_of_bader_electrons_with_the_hole": 0.49, "correction_for_the_hole's_images_already_included_eV": -0.09}}, {"line": "Ti 2p3/2", "atom": "Ti4", "which_is": "surface Ti bonded to 5 N, and to O of the species", "atoms_like_it_with_itself": 1, "bond_lengths_ang": {"N": [2.13, 2.13, 2.16, 2.16, 2.3], "species O": [1.83]}, "height_over_the_clean_face's_outermost_heavy_atom_ang": 0.2, "binding_energy_eV": {"r²SCAN": 455.49, "RPBE": 455.41, "PBEsol": 455.38}, "shifts": [{"from": "the substrate's own line", "eV": {"r²SCAN": 0.77, "RPBE": 0.66, "PBEsol": 0.62}, "initial-state_part_in_r²SCAN_eV": 0.59, "final-state_part_in_r²SCAN_eV": 0.18}], "in_r²SCAN": {"bader_charge_without_and_with_the_hole_e": [2.01, 1.65], "correction_for_the_hole's_images_already_included_eV": 0.0}}, {"line": "Ti 2p3/2", "atom": "Ti5", "which_is": "surface Ti bonded to 5 N, and to C of the species", "atoms_like_it_with_itself": 1, "bond_lengths_ang": {"N": [2.12, 2.12, 2.14, 2.14, 2.18], "species C": [2.24]}, "height_over_the_clean_face's_outermost_heavy_atom_ang": 0.0, "binding_energy_eV": {"r²SCAN": 454.99, "RPBE": 454.92, "PBEsol": 454.88}, "shifts": [{"from": "the substrate's own line", "eV": {"r²SCAN": 0.26, "RPBE": 0.16, "PBEsol": 0.13}, "initial-state_part_in_r²SCAN_eV": 0.19, "final-state_part_in_r²SCAN_eV": 0.07}], "in_r²SCAN": {"bader_charge_without_and_with_the_hole_e": [1.89, 1.51], "correction_for_the_hole's_images_already_included_eV": 0.0}}], "agreement_of_the_functionals": {"shifts_whose_sign_they_agree_on": 5, "shifts_whose_sign_they_disagree_on": 0, "their_mean_span": "0.19 eV, or 6% of the shifts' mean size"}, "clean_face's_top_atoms'_binding_energies_in_r²SCAN_eV": ["Ti bonded to 5 N, 0.2 Å deep: 454.80", "Ti bonded to 6 N, 2.2 Å deep: 454.55"], "structure": {"about": "In Å, with z along the outward normal. The atoms with lines are numbered, and the rest of the species and the slab's nearest atoms follow.", "cell_ang": [[10.77, 0.0, 0.0], [0.0, 10.77, 0.0], [0.0, 0.0, 21.0]], "atoms": ["O1 0.00 0.00 0.00", "C2 0.76 1.20 0.18", "C3 -0.03 2.17 1.03", "Ti4 -0.30 -0.52 -1.72", "Ti5 1.34 1.94 -1.86", "H -0.95 2.48 0.52", "H 0.56 3.07 1.23", "H -0.33 1.73 1.99", "H 1.69 0.92 0.69", "N 0.93 4.02 -1.91", "N 3.42 2.36 -1.91", "N 0.11 -2.60 -1.93", "N -2.38 -0.94 -1.93", "N 1.81 -0.14 -2.03", "N -0.76 1.57 -2.05", "N 1.34 1.95 -4.04", "N -0.31 -0.53 -4.03", "Ti -1.14 3.63 -2.07", "Ti 3.00 4.43 -2.06", "Ti -1.96 -3.01 -2.07", "Ti 3.85 0.30 -2.08", "Ti 2.18 -2.19 -2.08", "Ti -2.80 1.13 -2.08", "Ti 1.73 -0.10 -4.09", "Ti -0.70 1.52 -4.09", "Ti 0.94 4.00 -4.08", "Ti 3.40 2.37 -4.08", "Ti -2.35 -0.94 -4.08", "Ti 0.10 -2.57 -4.08", "N -3.21 3.20 -1.92"]}, "run_times": ["the ground state of a slab in VASP, in PBEsol and then RPBE and then r²SCAN (111 atoms): 3,026 s on 16 vCPUs (AMD EPYC).", "a core hole of a slab in VASP, in PBEsol and then RPBE and then r²SCAN, 5 runs (111 atoms): 1,915 to 5,062 s each on 16 vCPUs (AMD EPYC)."]}